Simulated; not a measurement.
{"formula": "Sc6Co5Pd", "space_group": "Cmmm", "property": "Bader charges", "method": {"name": "r²SCAN, with Bader's analysis of the density", "program": "our DFT code", "known_error": "In our tests on over 100 crystals, our DFT code's and VASP's mean charges of an element differed by 0.01 e in the median, and by about 0.3 e at most, in perchlorates, where our DFT code's match a calculation with all the electrons."}, "notes": ["Sites are numbered by element in the order of the structure's list, and are given only where an element's atoms differ by 0.05 e or more.", "A Bader charge is not an oxidation state: in a salt it's usually smaller, and in an alloy it also counts how the atoms share the space.", "Our own script averages the atoms' charges, and gives any maximum of the density on a bond between two like atoms of a non-metal or metalloid to those atoms.", "Electrons between the atoms, as in an electride, count as an atom's unless the density has a maximum there.", "The remaining notes are on the crystal's structure and ground state.", "r²SCAN puts the magnetic metals Cr, Fe and Co too low in energy beside many of their compounds, so one that has been made can seem unstable, most of all where that element is among its competing phases.", "r²SCAN can give a metal moments that are too large, or that the real one lacks, and can choose the wrong order."], "values": {"mean_charges_e": {"Sc": 1.45, "Co": -1.4, "Pd": -1.75}, "charges_of_unlike_sites_e": {"Co1": -1.33, "Co2": -1.51, "Co3": -1.31}, "mean_basin_volumes_Å3": {"Sc": 10.8, "Co": 20.5, "Pd": 24.5}}, "structure": {"cell": {"a": 4.489, "b": 13.458, "c": 6.349}, "sites": [["Sc", "4k", 0, 0, 0.2413], ["Sc", "8n", 0, 0.3295, 0.2464], ["Co", "2b", 0.5, 0, 0], ["Co", "4i", 0, 0.1655, 0], ["Co", "4j", 0, 0.1665, 0.5], ["Pd", "2c", 0.5, 0, 0.5]], "relaxed_in": "r²SCAN", "starting_structure": "a calculated one from the Alexandria database"}, "ground_state": {"method": "r²SCAN", "program": "our DFT code", "energy_above_hull_meV_per_atom": 8, "magnetic_order": "ferromagnetic"}, "run_times": {"this_property": ["Our DFT code, r²SCAN single point with Bader charges (12 atoms, 480 k-points, spin-polarised): 56 s on 16 vCPUs (AMD EPYC)."]}}